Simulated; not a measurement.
{"formula": "ErNiO3", "space_group": "P2_1/c", "property": "electric field gradients and quadrupole couplings", "method": {"name": "r²SCAN+U (U = 2.4 eV on Ni)", "program": "our DFT code", "known_error": "In our tests on 74 crystals, none a known magnet or with a U, 83 quadrupole couplings lay typically 10% from the measured ones, but small ones can be far off, and in four salts with nearly degenerate d orbitals Fe's Mössbauer splittings were mostly 1.6 to 3 times too large."}, "notes": ["The gradients are for atoms at rest. Vzz is the tensor's principal value of largest size. A coupling is the size of eQVzz/h, for the isotope's tabulated quadrupole moment Q (Stone, IAEA, INDC(NDS)-0833, 2021). A site's number counts its element's sites in the structure's order.", "The gradients are those of the magnetic state, whose order, uneven filling of the orbitals or slight distortion can give a site a gradient or an asymmetry that the structure's symmetry forbids. Where it makes a site's atoms differ, the largest is given. An NQR line leaves out the hyperfine field of that order, which would split it.", "Any hyperfine field from the 4f moments of Er is left out.", "The remaining notes are on the crystal's structure and ground state.", "The measured crystal that matches it was made under high pressure, and may be only metastable at normal pressure.", "Er is calculated as trivalent, with its 4f electrons held in the core, so their moment and levels are left out. Its PAW file is pslibrary's, regenerated with an added f projector that was set by agreement with VASP.", "In our tests on oxides of divalent Mn or Ni, the gap in r²SCAN with a U was mostly too narrow, by up to 1.8 eV.", "r²SCAN+U can choose the wrong magnetic order, or give one to a crystal that really has none."], "caution": "Some of these results are doubtful; see the notes after them.", "values": {"sites": {"Er": {"Vzz_1e21_V_per_m2": null}, "Ni1": {"Vzz_1e21_V_per_m2": -1.9, "asymmetry": 0.64, "isotope": "61Ni", "quadrupole_coupling_size_MHz": 7.44, "highest_NQR_line_MHz": 3.96}, "Ni2": {"Vzz_1e21_V_per_m2": 1.27, "asymmetry": 0.57, "isotope": "61Ni", "quadrupole_coupling_size_MHz": 4.96, "highest_NQR_line_MHz": 2.61}, "O1": {"Vzz_1e21_V_per_m2": 11.5, "asymmetry": 0.05, "Vzz_axis": "towards a neighbouring Ni", "isotope": "17O", "quadrupole_coupling_size_MHz": 7.11, "highest_NQR_line_MHz": 2.13}, "O2": {"Vzz_1e21_V_per_m2": 11.8, "asymmetry": 0.05, "Vzz_axis": "towards a neighbouring Ni", "isotope": "17O", "quadrupole_coupling_size_MHz": 7.3, "highest_NQR_line_MHz": 2.19}, "O3": {"Vzz_1e21_V_per_m2": 11.4, "asymmetry": 0.26, "Vzz_axis": "towards a neighbouring Ni", "isotope": "17O", "quadrupole_coupling_size_MHz": 7.08, "highest_NQR_line_MHz": 2.1}}}, "structure": {"cell": {"a": 5.126, "b": 5.496, "c": 8.959, "beta": 124.74}, "sites": [["Er", "4e", 0.2281, 0.0768, 0.7495], ["Ni", "2a", 0, 0, 0], ["Ni", "2d", 0.5, 0, 0.5], ["O", "4e", 0.1466, 0.1884, 0.4481], ["O", "4e", 0.2611, 0.7039, 0.4449], ["O", "4e", 0.3635, 0.0334, 0.2563]], "relaxed_in": "r²SCAN+U (U = 2.4 eV on Ni)", "starting_structure": "a measured one from the Crystallography Open Database"}, "ground_state": {"method": "r²SCAN+U", "program": "our DFT code", "energy_above_hull_meV_per_atom": 0, "magnetic_order_without_4f_moments": "ferromagnetic"}, "notes_on_the_results": {"notes": ["In 10²¹ V/m², Vzz comes out as −14.7 (asymmetry 0.29) at Er. That isn't given as a value, since the 4f electrons are frozen as a round shell, which leaves out their own gradient.", "By Löwdin's projections, O1's p orbital along the axis of Vzz holds 1.51 electrons, and the two across it 1.75 each on average; O2's p orbital along the axis of Vzz holds 1.51 electrons, and the two across it 1.76 each on average; O3's p orbital along the axis of Vzz holds 1.51 electrons, and the two across it 1.75 each on average. These counts move charge from anions to cations, so they compare only between sites with like neighbours, and to about 0.03 electron. In our tests such counts followed large changes of a gradient, but not always those of about 10%.", "The gradient at Ni1 and Ni2 is less sure than the known error says. In our repeats of gradients over 0.3 × 10²¹ V/m² that passed our other checks, our DFT code's and VASP's sizes differed by over a quarter at 17 of 48 sites of Ni and 12 of 44 of Ir, against 4% of all others.", "The remaining notes are on the crystal's structure and ground state.", "The electrons with a U may settle in several states, and this is the lowest that a search found in this cell."]}, "run_times": {"this_property": ["Our DFT code, r²SCAN+U single point with electric field gradients (20 atoms, 192 k-points, spin-polarised): 47 s on 16 vCPUs (AMD EPYC).", "Our DFT code, r²SCAN+U single point (20 atoms, 192 k-points, spin-polarised): 52 s on 16 vCPUs (AMD EPYC).", "Together these used 26 vCPU-minutes."]}}